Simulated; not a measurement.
{"formula": "Sc2Rh4ZnIn", "space_group": "P4/mmm", "property": "orbital make-up of the electronic states", "method": {"name": "r²SCAN, with Löwdin's projections of the states", "program": "our DFT code", "known_error": "In our tests on 61 crystals, our DFT code and VASP agreed within 0.05 eV on a centre and 1 point on a share nine times in ten, but another choice of orbitals often changes a share by 10 to 60% of itself, and typically moves a centre by 0.1 eV, or by 0.3 for an early metal's d and 0.7 for a metal's p."}, "notes": ["Our DFT code projects the states on free atoms' orbitals, made orthogonal by Löwdin's method, and our own script averages over energy, so counts and shares are approximate.", "A shell's centre is the mean energy of the middle 80% of its filled states, over all its element's atoms, and its marks are the means around their 10% and 90% points. Its count includes its share of the bonds, so a formally empty shell has one too.", "In our tests against measurement (in arXiv:1505.05245 and arXiv:2007.11150), r²SCAN put the d states of Zn and Cd 1.6 to 3.2 eV too high.", "Energies are from the Fermi level, and states are counted down to −12 eV, or −17 for Sc 3d, Zn 3d, In 5s and In 5p. A shell may have gaps between its marks, so its centre is a mean and needn't be a level. Weight in a distant band can pull a mark far out, and the centre too.", "Densities of states are of both spins, and are converged to about 5%, except beside narrow peaks and in dips. Those at the Fermi level are averaged over about 0.1 eV, so beside a steep edge they take in its tail.", "The rest of the states lies in shells that aren't named, such as most elements' outer s, or in no orbital, as between the atoms. Most metals' empty p shells aren't projected on, so their neighbours' counts and shares take in part of that weight.", "The d shell of Sc is wide enough to take in part of the neighbours' states, so its weight in the filled states and at the Fermi level can be too high.", "These states are calculated without spin–orbit coupling, which would split In 5p."], "structure": {"cell": {"a": 4.45, "c": 6.292}, "sites": [["Sc", "1a", 0, 0, 0], ["Sc", "1d", 0.5, 0.5, 0.5], ["Rh", "4i", 0, 0.5, 0.2577], ["Zn", "1b", 0, 0, 0.5], ["In", "1c", 0.5, 0.5, 0]], "relaxed_in": "r²SCAN", "starting_structure": "a calculated one from the Open Quantum Materials Database"}, "values": {"filled_shells": {"Sc 3d": {"electrons_per_atom": 1.8, "centre_eV": -2.42, "lower_mark_eV": -4.9, "upper_mark_eV": -0.6}, "Rh 4d": {"electrons_per_atom": 8.5, "centre_eV": -2.22, "lower_mark_eV": -3.8, "upper_mark_eV": -1.0}, "Zn 3d": {"electrons_per_atom": 10.0, "centre_eV": -6.66, "lower_mark_eV": -6.7, "upper_mark_eV": -6.3}, "In 5s": {"electrons_per_atom": 1.1, "centre_eV": -6.31, "lower_mark_eV": -7.7, "upper_mark_eV": -1.2}, "In 5p": {"electrons_per_atom": 2.2, "centre_eV": -3.22, "lower_mark_eV": -4.8, "upper_mark_eV": -0.7}}, "states_at_the_fermi_level_per_eV_per_atom": 0.33, "mean_states_per_eV_per_atom_in_ranges_from_the_fermi_level": {"−1.5 to 0 eV": 0.96, "−0.3 to 0 eV": 0.41, "0 to 0.3 eV": 0.24, "0 to 1.5 eV": 0.38}, "shares_at_the_fermi_level_percent": {"Rh 4d": 43, "Sc 3d": 24, "In 5p": 13, "In 5s": 2, "the rest": 19}, "states_at_the_fermi_level_per_eV_per_atom_of_its_element": {"Sc 3d": 0.32, "Rh 4d": 0.28, "Zn 3d": 0.008, "In 5s": 0.053, "In 5p": 0.33}}, "ground_state": {"method": "r²SCAN", "program": "our DFT code", "energy_above_hull_meV_per_atom": 5, "magnetic_order": "none"}, "notes_on_the_results": {"notes": ["Within 1.5 eV of the Fermi level the density of states, per eV and atom and averaged over about 0.1 eV, is highest (2.00) at the lower end of that range. Within 1.5 eV of the Fermi level it is lowest (0.11) at +0.45 eV."]}, "run_times": {"this_property": ["Our DFT code, r²SCAN single point with density of states (8 atoms, 384 k-points, 2,475-point k-mesh for the density of states): 16 s on 16 vCPUs (AMD EPYC)."]}}